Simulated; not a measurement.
{"formula": "Rb2Hg2SnTe4", "space_group": "C2/m", "property": "point defect", "of": {"defect": "In on Sn's site"}, "method": {"name": "HSE06 supercell at one k-point, with the atoms held where r²SCAN+rVV10 left them after a search in PBEsol, and corrected for its size", "program": "VASP 6.6.1, with our DFT code for the band gap and the permittivities, and pydefect 0.10.1 for the correction"}, "notes": ["Charges from +1 to −1 were calculated, in a supercell of 54 atoms whose images lie 12.1 Å apart. There, at one mean-value k-point, away from Γ, VASP relaxed nine defect structures with PBEsol, and then, with r²SCAN+rVV10, the best at each charge that the defect held. A relaxation stops, often at its first step in the second functional, once it is predicted to gain under 4 meV more in the first or 8 meV in the second, and that gain is counted. One that runs out of steps may have up to 50 meV left. The size correction (after Kumagai and Oba) uses a static permittivity of 11 to 76 by axis.", "VASP then ran HSE06 on three of the defect's structures and on the perfect cell, with the atoms held. Those are the states that were stable in r²SCAN or might become so, and the hybrid hasn't tested any other charge. The valence-band top is the perfect cell's highest level, moved by r²SCAN's step from its k-point to the true top, and the gap of 0.7 eV is HSE06's by our DFT code. These values leave out spin–orbit coupling, which hardly changes the ground state's gap.", "Only the nearest neighbours are listed, so longer bonds may be left out."], "caution": "Some of these results are doubtful; see the notes after them.", "structure": {"cell": {"a": 17.044, "b": 4.646, "c": 8.559, "beta": 109.46}, "sites": [["Rb", "4i", 0.1297, 0, 0.5712], ["Hg", "4i", 0.334, 0, 0.0225], ["Sn", "2a", 0, 0, 0], ["Te", "4i", 0.2006, 0, 0.1894], ["Te", "4i", 0.4922, 0, 0.2533]], "relaxed_in": "r²SCAN+rVV10", "starting_structure": "a calculated one from the Alexandria database"}, "values": {"host_band_gap_eV": 0.75, "stable_charges": null, "transition_levels": [{"charges": "+1/-1", "above_valence_band_eV": null, "below_conduction_band_eV": null}]}, "ground_state": {"method": "r²SCAN+rVV10", "program": "our DFT code", "energy_above_hull_meV_per_atom": 28, "magnetic_order": "none"}, "notes_on_the_results": {"notes": ["The study in r²SCAN has these doubts. At a charge of −1, but for the move of the conduction-band bottom to HSE06's, electrons are bound hardly more deeply than in the perfect crystal, if at all, and may lie on the host. So that charge isn't counted. Whether a charge more negative than +1 is stable isn't known, since that turns on an energy that this method can't give. The hybrid ran only on its structures, so a level beside a charge of −1 isn't settled here either.", "As the Fermi level rises through the gap, the defect's charge seems to go from +1 to −1. (+1/−1) isn't settled, and came out 0.63 eV above the valence-band top and 0.12 eV below the conduction-band bottom. It takes more than one electron at once, but there the charge 0 lies 0.04 eV higher, so near that a negative U isn't shown.", "Counting from the valence-band top, the study from r²SCAN+rVV10's energies, in the same gap, has (+1/−1) at 0.52 eV. Not all of that study's levels are settled.", "At a charge of −1, it has 6 Te at 3.24 Å and 4 Hg at 3.73 Å, where Sn had 6 Te at 3.21 to 3.26 Å and 4 Hg at 3.71 Å. At a charge of +1, it has 6 Te at 2.99 to 3.23 Å and 4 Hg at 3.79 Å, where Sn had 6 Te at 3.21 to 3.26 Å and 4 Hg at 3.71 Å.", "The remaining notes are on the crystal's structure and ground state.", "In r²SCAN+rVV10, a gap as narrow as this crystal's is often half the real one, or less."], "on_the_method": {"known_error": "Twenty donors' levels were 0.13 eV from measured ones on average, but the eight deeper than 0.1 eV were 0.3 off and the worst 1.2."}}, "run_times": {"this_property": ["Our DFT code, r²SCAN single point, 2 runs (9 atoms): 14 s (36 k-points) and 34 s (135 k-points) on 4 vCPUs (Intel Xeon).", "Our DFT code, r²SCAN single point with band energies, 2 runs (9 atoms, 80 k-points): 13 s (bands at 63 k-points) and 17 s (bands at 142 k-points) on 16 vCPUs (Intel Xeon).", "Our DFT code, r²SCAN single point with band energies, 2 runs (9 atoms, 80 k-points): 36 s (bands at 4 k-points) and 46 s (bands at 30 k-points) on 4 vCPUs (Intel Xeon).", "Our DFT code, HSE06 single point with band energies (9 atoms, 72 k-points, bands at 7 k-points): 3.4 min on 32 vCPUs (Intel Xeon).", "Our DFT code, r²SCAN DFPT Γ-point phonons, permittivity and Born charges with their ground state (9 atoms, 80 k-points, 640-point k-mesh for the density and further k-points of its own for the field's response): 5.3 min on 16 vCPUs (Intel Xeon).", "Our DFT code, r²SCAN DFPT Γ-point phonons with their ground state (9 atoms, 288 k-points): 3.2 min on 16 vCPUs (Intel Xeon).", "pydefect, finite-size charge corrections, 10 runs: 2 to 3 s each on 4 vCPUs (AMD EPYC), summing to 23 s.", "Its runs, timed or not, include those on the perfect crystal, and the semilocal search for the defect's structures."]}}